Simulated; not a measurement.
{"formula": "Na2SrAg2As2", "space_group": "R-3m", "property": "band gap", "method": {"name": "HSE06, without phonons or spin–orbit coupling, but for the values that name the coupling", "program": "dft", "known_error": "In our tests on 80 compounds of Cu or Ag, HSE06 missed the measured gap by 0.35 eV on average, and was usually too narrow."}, "notes": ["The change that spin–orbit coupling makes to the gap is from HSE06 made self-consistent with it.", "Coordinates of k are in the reciprocal axes of the conventional cell."], "caution": "Some of these results are doubtful; see the notes after them.", "structure": {"cell": {"a": 4.603, "c": 26.288}, "sites": [["Na", "6c", 0, 0, 0.1368], ["Sr", "3a", 0, 0, 0], ["Ag", "6c", 0, 0, 0.4147], ["As", "6c", 0, 0, 0.2552]], "relaxed_in": "r²SCAN", "starting_structure": "a calculated one from the Alexandria database"}, "values": {"band_gap_eV": 0.06, "gap_type": "indirect, but nearly direct", "valence_top_at": "zone-boundary point k = (0, 0, 1.5)", "conduction_bottom_at": "Γ", "least_direct_gap_eV": 0.08, "least_direct_gap_at": "Γ", "band_gap_with_spin_orbit_eV": 0.0}, "ground_state": {"method": "r²SCAN", "program": "dft", "energy_above_hull_meV_per_atom": 32, "band_gap_eV": 0.0, "magnetic_order": "none"}, "notes_on_the_results": {"notes": ["With the coupling, the bands touch or nearly do, so any gap is under 0.05 eV.", "The real crystal may still have a narrow gap.", "The remaining notes are on the crystal's structure and ground state.", "The ground state's bands, in r²SCAN, touch or overlap only slightly, and that functional can close a real gap."]}, "run_times": {"this_property": ["HSE06 single point with band energies, 4 runs (7 atoms, 100 k-points): from 10 s (bands at 1 k-point) to 26 s (bands at 3 k-points) on 16 vCPUs, summing to 85 s.", "r²SCAN+SOC single point with band energies (7 atoms, 196 k-points, with a search for the band edges over many further k-points): 10 s on 16 vCPUs (Intel Xeon).", "HSE06+SOC single point with band energies (7 atoms, 100 k-points, bands at 1 k-point): 2.5 min on 16 vCPUs (Intel Xeon).", "Together these used 66 vCPU-minutes."]}}